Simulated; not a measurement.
{"formula": "Rb2Pd3PtO6", "space_group": "R-3m", "property": "band gap", "method": {"name": "HSE06, without phonons or spin–orbit coupling, but for the values that name the coupling", "program": "dft", "known_error": "We have no test on such crystals, and in our tests on nine compounds of Pd, Pt or Ir without moments, none an oxide, fluoride or chloride, HSE06 missed the measured gap by 0.3 eV on average, either way."}, "notes": ["If this gap lies between the filled and the empty d levels of Pd and Pt, excitations within that shell can absorb light far below it.", "HSE06's band edges were sought on its k-mesh, at points where the ground state's bands lie at or near their edges, and where its own levels pointed to a narrower gap. So a place that symmetry doesn't fix is usually taken from those bands, and is only rough.", "The change that spin–orbit coupling makes to the gap is from HSE06 made self-consistent with it.", "Coordinates of k are in the reciprocal axes of the conventional cell."], "values": {"band_gap_eV": 2.7, "gap_type": "indirect", "valence_top_at": "Γ", "conduction_bottom_at": "near k = (0, 0.42, 0.21)", "least_direct_gap_eV": 2.96, "least_direct_gap_at": "near k = (0, 0.17, 1.33)", "band_gap_with_spin_orbit_eV": 2.63, "least_direct_gap_with_spin_orbit_eV": 2.96}, "structure": {"cell": {"a": 6.204, "c": 19.207}, "sites": [["Rb", "6c", 0, 0, 0.3291], ["Pd", "9d", 0.5, 0, 0.5], ["Pt", "3b", 0, 0, 0.5], ["O", "18h", 0.166, 0.834, 0.2176]], "relaxed_in": "r²SCAN", "starting_structure": "a calculated one, made by putting other elements into a structure from the Materials Project or the Crystallography Open Database and relaxing it with the learned potential PET-OMat"}, "ground_state": {"method": "r²SCAN", "program": "dft", "energy_above_hull_meV_per_atom": 0, "band_gap_eV": 1.27, "band_gap_with_spin_orbit_eV": 1.2, "magnetic_order": "none"}, "run_times": {"this_property": ["HSE06 single point with band energies, 2 runs (12 atoms): 9 s (25 k-points, bands at 2 k-points) and 63 s (108 k-points, bands at 3 k-points) on 16 vCPUs.", "HSE06+SOC single point with band energies (12 atoms, 25 k-points, bands at 2 k-points): 3.0 min on 16 vCPUs (Intel Xeon).", "Together these used 66 vCPU-minutes."]}}